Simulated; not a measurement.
{"formula": "RbMnAsCl6", "space_group": "P312", "property": "band gap", "method": {"name": "HSE06, without phonons or spin–orbit coupling", "program": "dft"}, "notes": ["Whether the gap is direct is judged in the zone of the magnetic cell, which is twice as large as the crystal's primitive cell and folds its bands.", "Excitations within a partly filled d shell can absorb light far below this gap.", "The remaining notes are on the crystal's structure and ground state.", "r²SCAN+U+rVV10 can choose the wrong magnetic order, or give one to a crystal that really has none."], "caution": "The crystal's structure or ground state is in some doubt; see the notes after the results.", "structure": {"cell": {"a": 6.519, "c": 7.198}, "sites": [["Rb", "1a", 0, 0, 0], ["Mn", "1d", "1/3", "2/3", 0.5], ["As", "1f", "2/3", "1/3", 0.5], ["Cl", "6l", 0.3711, 0.0036, 0.7003]], "relaxed_in": "r²SCAN+U+rVV10 (U = 1.7 eV on Mn)", "starting_structure": "a calculated one from the Alexandria database"}, "values": {"band_gap_eV": 4.45, "gap_type": "indirect, but nearly direct", "least_direct_gap_eV": 4.48, "sizes_of_the_largest_moments_within_atomic_spheres_μB": {"Mn": 4.5}}, "ground_state": {"method": "r²SCAN+U+rVV10", "program": "dft", "energy_above_hull_meV_per_atom": 63, "band_gap_eV": 3.71, "magnetic_order": "antiferromagnetic", "kind_of_order_is_decided_in_this_method": false}, "notes_on_the_results": {"notes": ["The remaining notes are on the crystal's structure and ground state.", "The magnetic order is undecided, since the lowest states are too close to rank with confidence."], "on_the_method": {"known_error": "We have no test on such salts of divalent manganese, and in our tests on ten ionic halides without moments, to which it gave 4 to 6 eV, HSE06 was 1.1 to 2.6 eV narrower than the measured band gap."}}, "run_times": {"this_property": ["HSE06 single point with band energies (18 atoms, 12 k-points, bands at 6 k-points, spin-polarised): 2.1 min on 16 vCPUs (Intel Xeon)."]}}